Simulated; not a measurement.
{"what": "Modifying a surface, as before an etch: added HF, on GaN(0001), with three F for every four top Ga atoms", "coverage": "8 HF molecules in the cell, which is 7.6 per nm², or 2/3 for each (1×1) cell of the unreconstructed face", "series": "The coverage changes, through 1, 2, 4, 6 and 8 in the cell.", "method": "Plane-wave PAW DFT in our DFT code, with a smooth cutoff centred on 570 eV, a Γ-centred 2×2 mesh, a dipole correction, and Gaussian smearing of 0.02 eV, extrapolated to zero. Slabs and gases were relaxed in r²SCAN+rVV10. RPBE, rev-vdW-DF2 and HSE06 are single points on the r²SCAN+rVV10 structures and lattice, and of those only rev-vdW-DF2 has dispersion. The cell keeps the untreated lattice, so a modified layer can be strained. Energies have no zero-point, thermal or spin–orbit terms, and none is a barrier. Each slab's energy had a search for lower electronic states, spin-polarised ones included (a lighter one in HSE06). Each gas is the lowest of a few shapes, in each functional's own lowest spin, which needn't be the measured ground state.", "starting_surface": "Ga₄₈F₉H₉N₄₈, over 104.9 Å². The slab was cut from the bulk crystal, with 4 bilayers, and H on three in four of the back's N atoms, which fills its bands. The lowest 2 bilayers and those H are held. The top's arrangement is the lowest in DFT of several that annealing with the learned potential PET-MAD-S proposed. The slab is undoped, so the field of the crystal's spontaneous polarisation isn't screened by carriers. In the pattern that was calculated for this cell, two F in three lean into uneven bridges.", "search": "Basin hopping with short anneals, on the learned potentials PET-MAD-XS and PET-MAD-S (1.6), which have no spin, tried 16,391 structures, with the added atoms on the surface, in its bonds and beneath it. From the lowest, 200 more were tried on another learned potential. The lowest structures on like materials and at a neighbouring coverage (after a further search) were also tried here, first on a learned potential. The structure shown was missed by this coverage's own search, and made from the lowest on a material with other elements of the same groups. The surface's own atoms could move, but none was added or lost. A structure didn't count if a molecule had come off (but for a hydride that hydrogen bonds hold), if two like added atoms had bonded, if one lay among the held atoms, or if it stood over 6 Å above the starting top. DFT calculated 21 of them and relaxed 13, with PET-MAD-S choosing the optimiser's steps. The lowest in this cell needn't be the real surface's form, nor one that it can reach.", "known_errors": "This surface's values haven't been checked against measurements. On elemental metals, r²SCAN+rVV10 overbound 14 measured adatoms by a mean 12% of their bonds (0.41 eV), and RPBE erred by 5%. Against nine measured enthalpies of reactions among main-group gases, the bare electronic energies were off by a mean 2% (0.16 eV) in r²SCAN+rVV10, 8% in RPBE, 5% in rev-vdW-DF2 and 2% in HSE06. Against four of tungsten's fluorides, which also lack spin–orbit coupling, r²SCAN+rVV10 overbound by a mean 7% (0.9 eV). Removal energies haven't been checked against measurements, and aren't etch rates. They can jump by several eV between coverages, with how well the hole heals. Of about 1,600 whose remaining atoms another calculation also reached, a fifth were over 10% lower with the rest in its lowest known form. RPBE's removal energies can be far below the others'. In one test each on Si, TiN and HfO₂, relaxing the slabs in RPBE at its own volume raised them by 1, 5 and 19% (up to 0.65 eV), which closed under a fifth of that difference. A second search, twice as hard and from another seed, ended over 0.05 eV a cell above or below the first in 3 of 78 plain overlayers, and in 33 of 76 rebuilt layers. Those 33 differed by a median 3% of the mean reaction energy (0.04 eV), and four by over 10%. On the same structures and one k-point, VASP differed from our DFT code by a mean 0.7% in both 173 reaction energies (0.01 eV) and 100 removal energies (0.03 eV). Lower structures can still have been missed. A rebuilt layer's shift of levels depends on the structure that its search ended in, which all the methods share. In 76 such layers a second search moved it by a mean 22% (0.24 eV) in r²SCAN+rVV10, and by up to 2 eV, with a change of sign. It moved 78 plain overlayers' shifts by a mean 4%, and seven of those by 0.05 to 0.5 eV.", "lowest_structure_in_r²SCAN+rVV10": "Back bonds broken in the cell: 11 (3 of them to the starting surface's bridging OH, NHₓ or F). Added atoms that lie beneath a neighbour, other than H on N, O or a halogen: 1. Atoms other than H, N, O, S and halogens that lie over 1.2 Å from the starting places that they best match: 2 Ga (up to 5.5 Å; 2 lifted by over 1.5 Å, and at most 3.1). Still whole: 0 of the 8 HF. New bonds among the surface's own atoms: 2 Ga–F. Formed, and still on the surface: 1 NH₄⁺.", "reaction_energies_eV (negative is downhill)": [{"reaction": "HF(g) → HF(surface, split or whole)", "mean_from_the_starting_surface": {"r²SCAN+rVV10": -1.55, "RPBE": -1.02, "rev-vdW-DF2": -1.3, "HSE06": -1.32}, "methods_on_its_sign": "they agree", "mean_from_6_to_8_in_the_cell": {"r²SCAN+rVV10": -1.44, "RPBE": -0.81, "rev-vdW-DF2": -1.23, "HSE06": -1.1}}], "taking_off_an_atom": {"about": "The energy to take one atom of the surface into the gas, alone or with ligands from within 5 Å. PET-MAD-S ranked up to 12 unlike atoms that have enough within that reach, mostly with only their own and the nearest others, and DFT relaxed what the easiest of those left behind. That had no further search, so each value is an upper bound on its reaction's energy in this cell. A lone atom was taken from a modified site. Bonds and moves are net changes, since a like atom can drop into the hole. Only these products were tried.", "from_this_surface": [{"leaves_as": "GaF₃(g)", "its_unpaired_electrons_in_r²SCAN+rVV10": 0, "energy_eV": {"r²SCAN+rVV10": 2.73, "RPBE": 1.06, "rev-vdW-DF2": 2.09, "HSE06": 1.92}, "methods_on_the_sign": "they agree", "bonds_cut": {"Ga–F": 4}, "net_bonds_gained_by_the_rest": {"Ga–F": -1}, "its_ligands": "It had 3 of its 3 ligands already.", "atoms_tried": 2, "largest_move_of_the_rest_Å": 1.46}, {"leaves_as": "NH₃(g)", "its_unpaired_electrons_in_r²SCAN+rVV10": 0, "energy_eV": {"r²SCAN+rVV10": 1.95, "RPBE": 1.73, "rev-vdW-DF2": 1.95, "HSE06": 1.83}, "methods_on_the_sign": "they agree", "bonds_cut": {"N–H": 1}, "net_bonds_gained_by_the_rest": {"Ga–F": 1, "F–H": 1}, "its_ligands": "It had 3 of its 3 ligands already.", "atoms_tried": 1, "largest_move_of_the_rest_Å": 1.64}]}, "the_modified_layer": {"about": "All in r²SCAN+rVV10, as means over each group. For the surface's own atoms, two numbers are the values before and after the modification. Bonds are judged by distance. A back bond joins two of the starting surface's atoms, other than H and terminal groups, and counts as broken once it's 25% longer or another atom has gone into it. ICOHP (more negative for a stronger covalent bond, and not a bond energy) and the bond order ICOBI come from our DFT code's own, still provisional projection, and compare only between bonds of the same elements. Bader's charges are left out where their basins are in doubt. Löwdin's depend on the projection, and show only trends. The starting surface already has atoms like the added ones, so which count as added, here and in the structure, goes only by matching their places, and differs from the net change. That also counts any contact that has only slipped across our limit for a bond, with hardly a move.", "added_atoms": [{"atoms": "4 F, bonded to 1 Ga", "height_over_those_Å": 1.2, "Bader_charge_e": -0.74, "Löwdin_charge_e": -0.5, "F–Ga": {"length_Å": 1.769, "range_Å": [1.72, 1.81], "ICOHP_eV": -6.82, "ICOBI": 0.63}}, {"atoms": "2 F, bonded to 2 Ga", "height_over_those_Å": 0.86, "Bader_charge_e": -0.74, "Löwdin_charge_e": -0.46, "F–Ga": {"length_Å": 1.992, "range_Å": [1.79, 2.27], "ICOHP_eV": -4.29, "ICOBI": 0.38}}, {"atoms": "1 F, bonded to 3 Ga", "height_over_those_Å": 1.19, "Bader_charge_e": -0.77, "Löwdin_charge_e": -0.44, "F–Ga": {"length_Å": 2.121, "range_Å": [2.0, 2.29], "ICOHP_eV": -2.79, "ICOBI": 0.25}}, {"atoms": "1 F, bonded to 2 Ga, with at least one of those over 0.6 Å above it", "height_over_those_Å": 0.35, "Bader_charge_e": -0.79, "Löwdin_charge_e": -0.47, "F–Ga": {"length_Å": 2.017, "range_Å": [1.85, 2.19], "ICOHP_eV": -4.05, "ICOBI": 0.35}}, {"atoms": "8 H, bonded to 1 N", "height_over_those_Å": 0.19, "Bader_charge_e": 0.44, "Löwdin_charge_e": 0.35, "H–N": {"length_Å": 1.024, "ICOHP_eV": -9.04, "ICOBI": 0.83}}], "net_change_in_the_count_of_F_atoms, by_their_bonds_to_atoms_other_than_H": {"F with 1": 3, "F with 2": 3, "F with 3": 2}, "lowest_and_highest_added_atom_over_the_starting_top_Å": [-2.67, 2.93], "mean_distance_to_the_nearest_like_added_atom_Å": {"H": 1.73, "F": 2.8}, "the_surface's_atoms": [{"atoms": "5 Ga, bonded to 1 F of the added atoms", "rise_Å": -0.02, "Bader_charge_e": [1.76, 1.82], "change_of_Löwdin_charge_e": 0.03, "back_bonds_an_atom": {"before": 3.8, "kept": 3.4, "broken": 0.4}, "kept_back_bonds": {"to": "F, N", "length_Å": [1.967, 1.97], "ICOHP_eV": [-5.34, -5.31], "ICOBI": [0.62, 0.603]}}, {"atoms": "1 lifted Ga, bonded to 2 F of the added atoms", "rise_Å": 3.06, "Bader_charge_e": [1.79, 2.17], "change_of_Löwdin_charge_e": 0.45, "back_bonds_an_atom": {"before": 5.0, "kept": 1.0, "broken": 4.0, "new": {"F": 1.0}}, "kept_back_bonds": {"to": "F", "length_Å": [2.192, 1.835], "ICOHP_eV": [-2.42, -5.19], "ICOBI": [0.245, 0.454]}}, {"atoms": "1 Ga, bonded to 3 F of the added atoms", "rise_Å": 0.22, "Bader_charge_e": [1.78, 2.01], "change_of_Löwdin_charge_e": 0.18, "back_bonds_an_atom": {"before": 3.0, "kept": 2.0, "broken": 1.0}, "kept_back_bonds": {"to": "N", "length_Å": [1.96, 2.012], "ICOHP_eV": [-5.54, -4.73], "ICOBI": [0.653, 0.534]}}, {"atoms": "1 lifted Ga, bonded to 3 F of the added atoms", "rise_Å": 3.13, "Bader_charge_e": [1.8, 2.2], "change_of_Löwdin_charge_e": 0.36, "back_bonds_an_atom": {"before": 4.0, "kept": 1.0, "broken": 3.0}, "kept_back_bonds": {"to": "F", "length_Å": [1.95, 1.994], "ICOHP_eV": [-4.37, -3.64], "ICOBI": [0.406, 0.305]}}, {"atoms": "4 N, bonded to 1 H of the added atoms", "rise_Å": 0.07, "Bader_charge_e": [-1.65, -1.48], "change_of_Löwdin_charge_e": 0.06, "back_bonds_an_atom": {"before": 4.0, "kept": 3.0, "broken": 1.0}, "kept_back_bonds": {"to": "Ga", "length_Å": [1.927, 1.952], "ICOHP_eV": [-5.82, -5.56], "ICOBI": [0.663, 0.637]}}, {"atoms": "1 lifted N, bonded to 4 H of the added atoms", "rise_Å": 4.41, "Bader_charge_e": [-1.61, -1.1], "change_of_Löwdin_charge_e": 0.28, "back_bonds_an_atom": {"before": 4.0, "kept": 0.0, "broken": 4.0}}], "broken_back_bonds_in_the_cell": 11, "held_by_hydrogen_bonds_alone": {"NH₄⁺": 1}}, "levels_eV": {"about": "The edges are the highest filled and lowest empty levels on the mesh, from the vacuum over the top face. The whole slab's are often states of its untreated back, so the upper half's take only levels with a third or more of their weight above about the starting slab's middle, and can jump by 1 eV or more as a level crosses that share. They are a thin slab's, which may be surface states, and aren't the bulk's ionisation energy or electron affinity.", "edges": {"r²SCAN+rVV10": {"before": {"whole_slab": [-8.38, -5.87], "upper_half": [-8.38, -5.87]}, "after": {"whole_slab": [-7.65, -5.07], "upper_half": [-7.65, -4.17]}}, "HSE06": {"before": {"whole_slab": [-8.98, -5.65], "upper_half": [-8.98, -4.97]}, "after": {"whole_slab": [-8.31, -4.94], "upper_half": [-8.31, -4.09]}}}, "rise_of_the_vacuum_level_over_the_held_atoms'_potential": {"r²SCAN+rVV10": -0.68, "RPBE": -0.7, "rev-vdW-DF2": -0.73, "HSE06": -0.62}}, "other_structures": {"others_that_r²SCAN+rVV10_relaxed_to_within_0.01_to_0.2_eV_a_cell": 0, "some_with_other_sites_or_bonds (which needn't be the next lowest)": [{"r²SCAN+rVV10_energy_above_this_one_eV_a_cell": 1.03, "added_atoms": "7 H bonded to 1 N; 3 F bonded to 1 Ga; 3 F bonded to 2 Ga, with at least one of those over 0.6 Å above it; 1 F bonded to 1 Ga and 1 H; 1 F bonded to 2 Ga; 1 H bonded to 2 F. Broken bonds of the surface's own: 10. New ones: 2."}, {"r²SCAN+rVV10_energy_above_this_one_eV_a_cell": 1.2, "added_atoms": "7 H bonded to 1 N; 3 F bonded to 1 Ga; 2 F bonded to 2 Ga; 2 F bonded to 2 Ga, with at least one of those over 0.6 Å above it; 1 F bonded to 1 Ga and 1 H; 1 H bonded to 1 F. Broken bonds of the surface's own: 10. New ones: 2."}]}, "structure": {"about": "Relaxed in r²SCAN+rVV10, in Cartesian Å, and without its 57 deepest atoms.", "cell": [[11.006, 0.0, 0.0], [-5.503, 9.531, 0.0], [0.0, 0.0, 31.0]], "added": ["H -0.16 4.22 16.10", "F -1.98 6.02 15.62", "F 4.39 9.20 15.46", "F 1.08 1.35 15.39", "H 0.53 2.86 15.30", "F -4.02 8.10 15.19", "H 1.11 4.40 15.02", "H -0.40 4.04 14.46", "F -1.38 4.54 13.15", "F 2.60 7.90 12.67", "F 7.99 1.40 12.54", "H 8.37 3.18 11.16", "H 4.12 0.68 11.14", "H 6.76 3.97 11.12", "H 4.18 2.47 11.11", "F 6.39 1.51 10.51"], "others": ["N 0.26 3.88 15.24", "Ga -2.82 6.99 14.47", "Ga 0.25 0.06 14.46", "F -1.80 7.89 13.29", "F -0.51 1.40 13.23", "F 4.58 4.83 13.17", "F 7.21 6.14 13.17", "F 1.76 0.11 13.16", "F 5.17 8.21 13.14", "F 1.78 3.37 13.14", "F 0.34 6.50 12.69", "F 0.18 9.40 12.62", "Ga 1.85 9.44 11.65", "Ga -0.76 7.98 11.55", "Ga 9.98 1.54 11.45", "Ga -0.84 4.85 11.45", "Ga 4.53 4.81 11.42", "Ga 4.51 7.95 11.41", "Ga 1.78 6.49 11.39", "Ga 1.78 3.18 11.37", "Ga 1.77 0.00 11.31", "Ga -3.63 6.37 11.27", "N -1.80 6.40 10.79", "N 0.87 1.59 10.76", "N 3.64 6.36 10.76", "N -1.89 9.42 10.76", "N -1.70 3.20 10.74", "N 6.39 7.92 10.74", "N 0.95 4.80 10.74", "N 3.63 3.24 10.73", "N 6.36 4.82 10.73", "N 3.66 9.51 10.72", "N 0.93 8.02 10.61", "Ga -1.81 6.37 8.82", "Ga 0.90 1.59 8.81", "Ga 3.67 9.53 8.81", "Ga -1.83 9.51 8.80", "Ga 3.66 6.36 8.80", "Ga 0.92 4.78 8.80", "Ga -1.82 3.18 8.80", "Ga 6.41 7.94 8.78", "Ga 3.67 3.17 8.78", "Ga 6.41 4.76 8.77", "Ga 0.92 7.96 8.76", "Ga 6.42 1.57 8.66", "N -3.66 6.34 8.16", "N 7.34 3.18 8.16", "N 4.58 1.58 8.15", "N 1.83 0.00 8.15", "N -0.92 4.77 8.15", "N 1.83 3.18 8.15", "N 4.58 4.76 8.14", "N 4.58 7.94 8.14", "N 10.09 1.59 8.14", "N 1.84 6.36 8.12", "N -0.92 7.95 8.12", "N 7.35 0.01 8.11"]}, "run_times": ["r²SCAN+rVV10 relaxation of the starting surface in our DFT code, with other functionals' single points (114 atoms): 426 s on 16 vCPUs (AMD EPYC).", "r²SCAN+rVV10 relaxations of a gas in our DFT code, with other functionals' single points, 3 runs (2 to 4 atoms): 56 to 1,851 s each on 8 vCPUs (AMD EPYC, Intel Xeon).", "relaxations with the treatment undone, on the learned potential PET-MAD-S (1.6): 33 s on 16 vCPUs (AMD EPYC 9755).", "HSE06 single points in our DFT code, from r²SCAN+rVV10's states, 2 runs (114 to 130 atoms): 50 to 124 s each on one H100.", "basin hopping on the learned potentials PET-MAD-XS and PET-MAD-S (1.6), 4 runs (130 atoms): 3,584 to 5,808 s each on 16 vCPUs (AMD EPYC, Intel Xeon).", "random changes to structures, with no calculation: 9 s on 4 vCPUs (Intel Xeon).", "relaxations with a learned potential, and not DFT, 4 runs (130 atoms): 2 to 26 s each on one shared H100.", "r²SCAN+rVV10 relaxations of a coverage's candidates in our DFT code, with other functionals' single points, 2 runs (130 atoms): 973 to 3,331 s each on 16 vCPUs (AMD EPYC 9755, Intel Xeon).", "r²SCAN+rVV10 relaxations of the surfaces that products leave behind, in our DFT code, with other functionals' single points (126 atoms): 2,315 s on 16 vCPUs (AMD EPYC 9755)."]}